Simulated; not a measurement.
{"material": "amorphous SiO₂/largely crystalline HfO₂ with an oxide layer of 75% Nb and 25% Sc", "family": "dipole layers between amorphous silica and largely crystalline hafnia", "design": {"dopant": "Sc", "codopant": "Nb", "share": 75}, "added_cations_1e14_per_cm2": {"Nb": 5.44, "Sc": 1.81}, "method": "Learned potentials made this structure. NEP89 quenched the two films, and PET-MAD relaxed them, and then, with every mass set to 25 u, melted the middle of the stack at 5000 K, held it at 3200 K for 4.5 ps, cooled it to 1400 K in 9 ps and then to 100 K, and relaxed it. r²SCAN at 500 eV (PAW, Γ point, dipole correction) then relaxed it for up to 12 steps, towards 0.12 eV/Å. Atoms tagged 0 stayed where the potentials put them, and those tagged 2 moved as one body. The undoped stacks' and crystalline oxides' values were calculated beforehand in the DFT code, with the same PAW files. A threshold shift is the vacuum step of a blank, which is the same stack with a layer of HfO₂, less this stack's.", "check_against_measurements": "This method missed its check: for six elements, differences between mean shifts were 0.32 V off, where 0.25 was allowed and predicting no change gives 0.44. That supports a large change's direction, and not its size. The other quantities are unchecked. No measured shift was compared for Nb. Measured with Sc alone, in other stacks: −0.05 V for a whole film of its oxide, with fixed charge taken out (Adachi et al., ECS Transactions 11(4), 157, 2007).", "limits": "There is no silicon channel, gate metal or fixed charge, and the layer was put at the interface by hand. The potentials have no explicit long-range electrostatics. PET-MAD's energies favour large dipoles more than r²SCAN's do, so it probably exaggerates differences between layers. The slab's free faces can set its gap. The melt's height is fixed by an assumed volume for each oxide, which the added thickness mostly repeats.", "note": "This is one small glass. Its step scatters from glass to glass by 0.6 to 1.2 V, depending on the layer, so only the mean of many is a prediction. A state's shares are as the DFT code divides it among the atoms, and another division would give other shares.", "zero_of_the_shifts": "The blank only adds HfO₂ to HfO₂, which should shift nothing, yet its vacuum step lies 0.26 ± 0.05 V from that of the stack with no layer, for an unknown cause. So the zero of these shifts is unsure by about that much, and those from the blank were mostly more negative than the measured ones. This layer's mean shift is negative from the blank and positive from the stack with no layer, so the calculation doesn't show which way it moves a threshold.", "threshold_shift_of_all_cells_V": {"mean": -0.205, "standard_error": 0.066, "cells": 126, "mean_from_the_stack_with_no_layer": 0.056}, "r2SCAN": {"vacuum_step_hafnia_less_silica_eV": 0.289, "slab_gap_eV": 1.933, "highest_filled_state_shares": {"O": 0.95, "Si": 0.0, "Hf": 0.04, "Nb": 0.0, "Sc": 0.0}, "lowest_empty_state_shares": {"O": 0.31, "Si": 0.01, "Hf": 0.0, "Nb": 0.67, "Sc": 0.0}, "threshold_shift_V": -1.934, "largest_force_left_eV_per_angstrom": 0.1, "dopants": {"Nb": {"effective_coordination_number": 4.45, "oxygen_bond_angstrom": 1.913, "share_of_its_oxygens_on_Si": 0.24, "share_of_its_oxygens_on_Hf": 0.56}, "Sc": {"effective_coordination_number": 4.47, "oxygen_bond_angstrom": 2.032, "share_of_its_oxygens_on_Si": 0.0, "share_of_its_oxygens_on_Hf": 0.9}}, "Si_O_Si_bridges": 45, "oxygens_on_one_Si": 6, "O_O_bonds": 0}, "structure_from_the_learned_potentials": {"cell_angstrom": [10.5, 10.5, 30.0], "elements": "O O O O O O Si Si Si O O O Si O Si Si Si Si O O O O O Si O O O Si O O Si O O O Si O O O Si O O Si O O O O O Si Si O Si O O O O O Si O O Si O Si O Si Si Si O O Si O O O O Hf Hf O Hf Hf O O Hf O O O Hf O O O O O O O Hf O Hf O O O O O Hf Hf O O O Hf Hf Hf O Hf O Hf O O O Hf O Hf O O O O O Hf O O O O O Hf O O Hf O Hf O O O Hf O O Hf Hf O Nb O O Sc Nb O O Nb O O O O Sc O O O O Nb O Nb O O O O Nb O", "tags": "11001100000011010001100001110101101101101100000100001011100001010101011112222112122221212122212121222122211211112112121221211112221211111111221211111111111111111111111111", "positions_angstrom": [[3.076, 4.828, 13.246], [2.88, 5.856, 10.847], [2.245, 6.961, 6.148], [9.739, 0.756, 5.362], [0.722, 1.427, 11.165], [6.652, 9.94, 10.565], [4.377, 3.445, 6.93], [8.325, 4.834, 6.71], [2.793, 5.748, 7.077], [3.972, 4.904, 6.298], [1.731, 2.239, 9.0], [9.006, 8.667, 5.69], [6.515, 9.485, 12.125], [4.919, 9.543, 12.49], [6.05, 4.673, 8.938], [8.769, 0.906, 12.522], [5.438, 9.182, 6.766], [8.047, 7.608, 6.487], [8.058, 1.578, 7.133], [2.618, 3.116, 11.399], [3.903, 8.118, 10.542], [2.16, 9.079, 7.899], [0.265, 2.458, 6.938], [9.608, 6.411, 8.721], [4.755, 3.789, 8.49], [6.93, 3.914, 10.138], [0.259, 3.825, 10.199], [0.775, 10.34, 11.354], [3.973, 8.956, 6.091], [8.85, 4.195, 12.001], [6.451, 1.424, 7.01], [8.189, 1.806, 11.272], [1.281, 3.002, 13.65], [10.213, 9.863, 7.569], [10.027, 4.893, 11.122], [0.625, 5.331, 12.226], [1.187, 9.284, 5.492], [5.439, 5.997, 9.713], [2.816, 3.234, 13.021], [9.506, 5.06, 7.823], [9.414, 6.115, 10.29], [2.231, 5.845, 12.319], [5.422, 9.258, 8.409], [1.712, 4.614, 7.549], [3.032, 2.526, 6.816], [6.487, 8.022, 6.36], [5.645, 2.652, 6.298], [3.933, 6.639, 9.873], [9.346, 2.083, 6.272], [3.34, 6.514, 8.389], [2.411, 8.58, 6.363], [6.914, 4.845, 7.557], [7.509, 10.459, 12.988], [8.411, 7.38, 8.096], [0.527, 9.48, 10.022], [9.935, 10.271, 12.284], [1.388, 2.685, 10.468], [0.404, 7.352, 8.492], [8.251, 6.157, 5.773], [1.647, 2.975, 7.571], [6.047, 0.08, 6.207], [3.744, 9.533, 11.338], [5.942, 1.275, 8.543], [7.491, 3.273, 11.536], [10.173, 9.781, 5.948], [5.57, 10.473, 9.448], [8.738, 3.546, 5.789], [4.174, 0.192, 10.264], [0.667, 8.96, 8.513], [6.529, 3.201, 12.821], [2.248, 9.872, 11.902], [4.011, 2.338, 13.537], [7.553, 8.179, 15.555], [2.028, 4.489, 23.106], [9.025, 4.483, 23.112], [0.276, 0.348, 22.814], [0.281, 7.073, 24.207], [8.578, 7.249, 17.776], [5.385, 9.366, 20.855], [7.279, 5.598, 22.827], [7.146, 10.162, 16.487], [7.279, 0.349, 22.821], [5.53, 5.929, 24.638], [0.26, 3.07, 22.623], [3.777, 1.82, 24.207], [8.556, 5.624, 14.164], [2.026, 0.68, 24.624], [3.919, 4.359, 18.759], [5.525, 3.117, 24.591], [1.884, 9.594, 20.992], [2.036, 8.373, 24.57], [3.795, 8.322, 22.619], [0.272, 1.821, 24.206], [9.19, 9.718, 20.791], [3.786, 7.075, 24.206], [8.221, 1.256, 17.03], [9.032, 8.37, 24.584], [2.2, 2.53, 19.202], [2.032, 5.933, 24.63], [2.02, 3.119, 24.573], [5.531, 9.734, 23.102], [0.151, 8.376, 20.516], [9.028, 0.675, 24.632], [3.781, 0.349, 22.812], [5.536, 8.371, 24.582], [7.233, 2.993, 20.541], [5.541, 0.402, 19.579], [5.531, 4.484, 23.115], [9.611, 7.128, 19.397], [1.997, 0.45, 19.268], [4.243, 6.693, 19.796], [3.938, 2.878, 20.442], [5.523, 0.674, 24.63], [9.965, 3.412, 15.804], [1.838, 7.135, 20.551], [7.275, 1.821, 24.214], [5.651, 4.355, 20.862], [9.027, 9.734, 23.105], [6.133, 0.835, 15.05], [9.034, 5.927, 24.636], [3.785, 3.07, 22.626], [5.63, 1.87, 21.06], [3.783, 5.597, 22.822], [9.22, 0.4, 19.019], [4.795, 2.093, 18.572], [9.009, 3.958, 20.97], [0.478, 9.531, 18.67], [9.019, 3.118, 24.59], [7.273, 3.068, 22.629], [2.029, 9.739, 23.099], [0.281, 1.22, 20.128], [0.278, 5.595, 22.821], [3.619, 8.418, 20.509], [2.147, 4.212, 21.001], [0.302, 3.243, 20.278], [1.988, 3.798, 16.736], [5.773, 10.084, 17.747], [7.502, 1.109, 19.727], [2.436, 5.615, 19.444], [6.79, 6.716, 18.18], [0.275, 8.32, 22.621], [7.284, 7.075, 24.213], [0.558, 5.177, 16.945], [7.285, 8.319, 22.624], [3.304, 2.63, 17.372], [9.839, 8.093, 13.731], [8.459, 9.305, 17.838], [5.642, 5.468, 19.095], [5.728, 2.532, 14.594], [3.112, 9.163, 18.683], [8.984, 5.147, 17.246], [8.239, 3.32, 17.267], [4.552, 3.066, 15.953], [2.07, 7.242, 13.087], [3.617, 0.805, 20.319], [1.951, 8.618, 15.442], [1.733, 8.437, 17.418], [10.406, 7.288, 16.446], [0.749, 5.469, 14.826], [9.472, 2.622, 18.628], [7.051, 7.965, 12.513], [0.873, 7.409, 14.629], [9.233, 2.052, 13.606], [8.132, 7.364, 13.993], [2.522, 0.952, 17.254], [0.624, 4.758, 18.95], [7.155, 3.35, 15.654], [6.998, 3.808, 18.586], [10.104, 3.74, 14.066], [2.058, 6.476, 17.614]]}, "structure_after_r2SCAN": {"cell_angstrom": [10.5, 10.5, 30.0], "elements": "O O O O O O Si Si Si O O O Si O Si Si Si Si O O O O O Si O O O Si O O Si O O O Si O O O Si O O Si O O O O O Si Si O Si O O O O O Si O O Si O Si O Si Si Si O O Si O O O O Hf Hf O Hf Hf O O Hf O O O Hf O O O O O O O Hf O Hf O O O O O Hf Hf O O O Hf Hf Hf O Hf O Hf O O O Hf O Hf O O O O O Hf O O O O O Hf O O Hf O Hf O O O Hf O O Hf Hf O Nb O O Sc Nb O O Nb O O O O Sc O O O O Nb O Nb O O O O Nb O", "tags": "11001100000011010001100001110101101101101100000100001011100001010101011112222112122221212122212121222122211211112112121221211112221211111111221211111111111111111111111111", "positions_angstrom": [[3.01, 4.847, 13.255], [2.857, 5.903, 10.875], [2.245, 6.961, 6.148], [9.739, 0.756, 5.362], [0.688, 1.407, 11.134], [6.619, 9.949, 10.571], [4.377, 3.445, 6.93], [8.325, 4.834, 6.71], [2.793, 5.748, 7.077], [3.972, 4.904, 6.298], [1.731, 2.239, 9.0], [9.006, 8.667, 5.69], [6.474, 9.498, 12.136], [4.876, 9.579, 12.485], [6.05, 4.673, 8.938], [8.734, 0.91, 12.516], [5.438, 9.182, 6.766], [8.047, 7.608, 6.487], [8.058, 1.578, 7.133], [2.541, 3.141, 11.408], [3.909, 8.138, 10.523], [2.16, 9.079, 7.899], [0.265, 2.458, 6.938], [9.608, 6.411, 8.721], [4.755, 3.789, 8.49], [6.921, 3.905, 10.123], [0.194, 3.801, 10.193], [0.738, 10.329, 11.354], [3.973, 8.956, 6.091], [8.795, 4.193, 12.002], [6.451, 1.424, 7.01], [8.176, 1.802, 11.25], [1.207, 3.03, 13.671], [10.213, 9.863, 7.569], [9.977, 4.877, 11.125], [0.582, 5.34, 12.201], [1.187, 9.284, 5.492], [5.424, 5.992, 9.712], [2.73, 3.256, 13.036], [9.506, 5.06, 7.823], [9.389, 6.104, 10.278], [2.169, 5.878, 12.339], [5.422, 9.258, 8.409], [1.712, 4.614, 7.549], [3.032, 2.526, 6.816], [6.487, 8.022, 6.36], [5.645, 2.652, 6.298], [3.921, 6.646, 9.886], [9.346, 2.083, 6.272], [3.34, 6.514, 8.389], [2.411, 8.58, 6.363], [6.914, 4.845, 7.557], [7.468, 10.477, 12.983], [8.411, 7.38, 8.096], [0.501, 9.466, 10.017], [9.895, 10.268, 12.268], [1.34, 2.681, 10.464], [0.404, 7.352, 8.492], [8.251, 6.157, 5.773], [1.647, 2.975, 7.571], [6.047, 0.08, 6.207], [3.717, 9.549, 11.325], [5.942, 1.275, 8.543], [7.448, 3.251, 11.539], [10.173, 9.781, 5.948], [5.551, 10.478, 9.451], [8.738, 3.546, 5.789], [4.142, 0.202, 10.238], [0.667, 8.96, 8.513], [6.467, 3.148, 12.797], [2.218, 9.867, 11.881], [3.924, 2.346, 13.521], [7.429, 8.176, 15.585], [1.844, 4.508, 23.163], [8.841, 4.502, 23.17], [0.092, 0.367, 22.872], [0.098, 7.092, 24.265], [8.43, 7.251, 17.808], [5.2, 9.391, 20.896], [7.096, 5.617, 22.885], [6.996, 10.162, 16.531], [7.096, 0.368, 22.879], [5.347, 5.948, 24.696], [0.077, 3.088, 22.681], [3.594, 1.839, 24.264], [8.487, 5.636, 14.165], [1.842, 0.699, 24.682], [3.738, 4.369, 18.793], [5.341, 3.136, 24.649], [1.709, 9.614, 21.036], [1.853, 8.392, 24.628], [3.612, 8.341, 22.676], [0.089, 1.84, 24.264], [9.015, 9.727, 20.82], [3.602, 7.094, 24.264], [8.041, 1.272, 17.055], [8.848, 8.389, 24.642], [2.024, 2.548, 19.256], [1.848, 5.952, 24.688], [1.836, 3.138, 24.631], [5.348, 9.754, 23.16], [-0.016, 8.39, 20.576], [8.844, 0.694, 24.689], [3.597, 0.368, 22.87], [5.352, 8.39, 24.639], [7.05, 3.011, 20.612], [5.37, 0.428, 19.635], [5.347, 4.503, 23.172], [9.467, 7.138, 19.422], [1.828, 0.48, 19.34], [4.076, 6.698, 19.847], [3.76, 2.901, 20.514], [5.339, 0.693, 24.687], [9.839, 3.382, 15.834], [1.665, 7.155, 20.601], [7.092, 1.84, 24.272], [5.468, 4.371, 20.901], [8.843, 9.753, 23.162], [6.036, 0.808, 15.029], [8.851, 5.946, 24.693], [3.602, 3.089, 22.683], [5.456, 1.886, 21.122], [3.6, 5.616, 22.88], [9.04, 0.398, 19.079], [4.621, 2.114, 18.634], [8.831, 3.969, 21.007], [0.322, 9.548, 18.717], [8.835, 3.137, 24.647], [7.09, 3.087, 22.686], [1.846, 9.758, 23.156], [0.092, 1.244, 20.181], [0.094, 5.614, 22.879], [3.452, 8.419, 20.577], [1.967, 4.237, 21.05], [0.127, 3.26, 20.332], [1.855, 3.82, 16.769], [5.623, 10.123, 17.781], [7.331, 1.141, 19.769], [2.267, 5.634, 19.507], [6.647, 6.711, 18.219], [0.092, 8.339, 22.679], [7.1, 7.094, 24.271], [0.426, 5.189, 17.004], [7.102, 8.338, 22.681], [3.149, 2.635, 17.427], [9.729, 8.143, 13.792], [8.305, 9.311, 17.88], [5.466, 5.473, 19.129], [5.627, 2.513, 14.618], [2.97, 9.189, 18.75], [8.845, 5.143, 17.264], [8.078, 3.322, 17.318], [4.413, 2.961, 15.978], [1.964, 7.256, 13.125], [3.444, 0.842, 20.388], [1.843, 8.595, 15.494], [1.604, 8.471, 17.49], [10.258, 7.29, 16.459], [0.638, 5.464, 14.855], [9.326, 2.638, 18.638], [6.985, 7.981, 12.521], [0.753, 7.412, 14.681], [9.187, 2.042, 13.605], [8.036, 7.379, 14.026], [2.357, 0.961, 17.324], [0.469, 4.755, 18.981], [7.021, 3.363, 15.657], [6.836, 3.81, 18.626], [10.015, 3.748, 14.119], [1.895, 6.503, 17.678]]}, "run_times": ["melt and quench of 2 cells with the learned potential PET-MAD, 64 runs (170 atoms): 2,147 to 6,907 s each on 4 vCPUs (AMD EPYC, Intel Xeon).", "r²SCAN relaxation, 126 runs (170 atoms): 148 to 974 s each on 16 vCPUs (AMD EPYC, Intel Xeon).", "HSE06 single point, 4 runs (170 atoms): 543 to 800 s each on 16 vCPUs (AMD EPYC, Intel Xeon)."]}